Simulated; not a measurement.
{"formula": "Ca3Mn2Si3O12", "space_group": "I4_1/a", "property": "relaxed structure and formation energy", "method": {"name": "r²SCAN+U (U = 1.7 eV on Mn)", "program": "dft", "known_error": "On oxides and halides with a U in our tests, it missed measured formation enthalpies by 0.03 eV per atom and volumes by 1% on average. Its competing phases and elements may have used one too. Put on one zero, their energies agreed within 0.13 meV per atom in nine of ten, but about one magnetic run in fifty ended in another state."}, "notes": ["A learned potential took the relaxation's first steps, and DFT finished it. No distortion of lower symmetry was looked for, except any that an order of spins or orbitals brings, so the crystal may be unstable against one.", "The hull is built from a list of measured and predicted phases of these elements, in the same method. Most of those were relaxed by a learned potential and then loosely by DFT, which in a few left the potential's cell as it was.", "The energies of the metals with a U, and of O₂, F₂ and Cl₂, each have a shift that is fitted to measured formation enthalpies.", "A label such as Ca1 counts that element's sites, in the structure's order.", "The formation energy is relative to fcc Ca, Mn's fitted energy, diamond Si and O₂'s fitted energy.", "In our tests on oxides, the gap in r²SCAN with a U missed measured ones by 0.5 eV on average, and was about as often too wide as too narrow.", "r²SCAN+U can choose the wrong magnetic order, or give one to a crystal that really has none.", "With a U, an order of the d orbitals can distort a crystal far more than it really does."], "caution": "Some of these results are doubtful; see the notes after them.", "structure": {"origin_choice": 2, "cell": {"a": 12.058, "c": 12.099}, "sites": [["Ca", "8e", 0, 0.25, 0.3726], ["Ca", "16f", 0.1251, 0.0025, 0.7502], ["Mn", "8c", 0, 0, 0], ["Mn", "8d", 0, 0, 0.5], ["Si", "4a", 0, 0.25, 0.125], ["Si", "4b", 0, 0.25, 0.625], ["Si", "16f", 0.1251, 0.4959, 0.7588], ["O", "16f", 0.0377, 0.4478, 0.8534], ["O", "16f", 0.0411, 0.0469, 0.3337], ["O", "16f", 0.0447, 0.1528, 0.0407], ["O", "16f", 0.0501, 0.3434, 0.5386], ["O", "16f", 0.1472, 0.0424, 0.5418], ["O", "16f", 0.1658, 0.4638, 0.0583]], "relaxed_in": "r²SCAN+U (U = 1.7 eV on Mn)", "before_relaxation": {"source": "a calculated one from the Materials Project", "space_group": "Ia-3d", "cell": {"a": 12.239}, "sites": [["Ca", "24c", 0.125, 0, 0.25], ["Mn", "16a", 0, 0, 0], ["Si", "24d", 0.375, 0, 0.25], ["O", "96h", 0.0392, 0.0488, 0.6568]]}}, "values": {"formation_energy_eV_per_atom": -3.031, "energy_above_hull_meV_per_atom": 5, "band_gap_eV": 1.42, "gap_is_direct": true, "least_direct_gap_eV": 1.42, "density_g_per_cm3": 3.82, "volume_Å3_per_atom": 10.99, "magnetic_order": "antiferromagnetic", "kind_of_order_is_decided_in_this_method": true, "net_moment_μB_per_formula_unit": 0.0, "dimensions_of_bonding": 3, "is_polar": false, "nearest_neighbours_Å": {"Si–O": 1.62, "Mn–O": 1.91, "Ca–O": 2.32}, "neighbours": {"Ca1 and Ca2": "8 O at 2.32 to 2.58 Å", "Mn1 and Mn2": "6 O at 1.91 to 2.16 Å [MnO₆ octahedron, uneven bonds]", "Si1, Si2 and Si3": "4 O at 1.62 to 1.67 Å [SiO₄ tetrahedron, angles 101 to 115°]", "O1, O2, O3, O4 and O6": "1 Si at 1.62 to 1.66 Å, 1 Mn at 1.94 to 2.16 Å and 2 Ca at 2.32 to 2.57 Å", "O5": "1 Si at 1.67 Å, 1 Mn at 1.91 Å (Si–O–Mn 136°) and 2 Ca at 2.41 and 2.58 Å"}, "shortest_distances_of_other_pairs_Å": {"Ca–Si": 3.0, "Mn–Si": 3.29, "Ca–Mn": 3.34, "Ca–Ca": 3.68, "Si–Si": 3.69}, "lowest_mixture_of_other_formulas": [{"formula": "CaSiO3", "space_group": "P-1", "share_of_atoms": 0.667, "formation_energy_eV_per_atom": -3.365, "structure_is_from": "the Materials Project"}, {"formula": "CaMn6SiO12", "space_group": "I4_1/acd", "share_of_atoms": 0.333, "formation_energy_eV_per_atom": -2.376, "structure_is_from": "the Materials Project"}], "energy_above_that_mixture_meV_per_atom": 5}, "measured": ["Measured on Ca3Mn2Si3O12 (Ia-3d): volume 10.99 Å³/atom (diffraction)."], "notes_on_the_results": {"notes": ["The crystal's relaxation began in space group Ia-3d with 80 atoms in the primitive cell, and didn't keep that symmetry.", "Through its 8 O, each Ca shares edges with 4 Ca, 4 Mn and 2 Si, and corners with 4 Si. Through its 6 O, each Mn shares edges with 6 Ca, and corners with 6 Si. Through its 4 O, each Si shares edges with 2 Ca, and corners with 4 Ca and 4 Mn.", "No other structure of this formula was found to lie lower.", "Occupations of the d shells' natural orbitals, out of 1 for each spin, with U = 1.7 eV on Mn: Mn2, majority 1.00 × 3, 0.99, 0.42 and minority 0.23, 0.15, 0.08, 0.07, 0.05; Mn1, majority 1.00 × 3, 0.99, 0.42 and minority 0.23, 0.15, 0.08, 0.06, 0.05.", "The electrons with a U may settle in several states, and this is the lowest that a search found in this cell. The orbitals with a U have less symmetry than the starting structure, and the atoms were free to follow.", "The band gap is direct, at Γ. The valence bands are as high at a point near k = (0.24, 0.54, 0), to within 0.01 eV. Here k is in the reciprocal axes of the conventional cell."]}, "run_times": {"relaxation_and_ground_state": ["The learned potential PET-OMat, first guess at the structure, which DFT may not use (80 atoms): 14 s on 4 vCPUs (AMD EPYC).", "r²SCAN+U single point (80 atoms, 3×3×3 k-mesh, spin-polarised): 53 s on 16 vCPUs (AMD EPYC).", "r²SCAN+U search for the lowest filling of the orbitals, 3 runs (80 atoms, spin-polarised, light settings): from 31 s (4 k-points) to 14 min (2×2×2 k-mesh) on 16 vCPUs (AMD EPYC), summing to 16 min.", "r²SCAN+U single point, 55 runs (spin-polarised): from 19 s (80 atoms, 16 k-points, light settings) to 2.4 min (80 atoms, 45 k-points) on 16 vCPUs, summing to 48 min.", "r²SCAN+U relaxation, 3 runs (80 atoms, spin-polarised): from 80 s (3×3×3 k-mesh, 8 steps) to 2.9 min (45 k-points, 3 steps) on 16 vCPUs (AMD EPYC), summing to 5.8 min.", "r²SCAN+U single point with band energies, 3 runs (80 atoms, 45 k-points, spin-polarised): from 1.8 min (bands at 26 k-points) to 2.7 min (bands at 45 k-points) on 16 vCPUs (AMD EPYC), summing to 6.7 min.", "Together these used 21 vCPU-hours."]}}